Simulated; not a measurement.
{"formula": "TaRuPd2", "space_group": "P4/mmm", "property": "orbital make-up of the electronic states", "method": {"name": "r²SCAN, with Löwdin's projections of the states", "program": "our DFT code", "known_error": "In our tests on 61 crystals, our DFT code and VASP agreed within 0.05 eV on a centre and 1 point on a share nine times in ten, but another choice of orbitals often changes a share by 10 to 60% of itself, and typically moves a centre by 0.1 eV, or by 0.3 for an early metal's d and 0.7 for a metal's p."}, "notes": ["Our DFT code projects the states on free atoms' orbitals, made orthogonal by Löwdin's method, and our own script averages over energy, so counts and shares are approximate.", "A shell's centre is the mean energy of the middle 80% of its filled states, over all its element's atoms, and its marks are the means around their 10% and 90% points. Its count includes its share of the bonds, so a formally empty shell has one too.", "Energies are from the Fermi level, and states are counted down to −12 eV, or −17 for Ta 5d. A shell may have gaps between its marks, so its centre is a mean and needn't be a level. Weight in a distant band can pull a mark far out, and the centre too.", "Densities of states are of both spins, and are converged to about 5%, except beside narrow peaks and in dips. Those at the Fermi level are averaged over about 0.1 eV, so beside a steep edge they take in its tail.", "The rest of the states lies in shells that aren't named, such as most elements' outer s, or in no orbital, as between the atoms. Most metals' empty p shells aren't projected on, so their neighbours' counts and shares take in part of that weight.", "These states are calculated without spin–orbit coupling, which would split Ta 5d."], "values": {"filled_shells": {"Ta 5d": {"electrons_per_atom": 3.7, "centre_eV": -3.22, "lower_mark_eV": -5.6, "upper_mark_eV": -0.9}, "Ru 4d": {"electrons_per_atom": 7.4, "centre_eV": -2.36, "lower_mark_eV": -5.1, "upper_mark_eV": -0.5}, "Pd 4d": {"electrons_per_atom": 9.1, "centre_eV": -3.72, "lower_mark_eV": -5.5, "upper_mark_eV": -1.5}}, "states_at_the_fermi_level_per_eV_per_atom": 0.77, "mean_states_per_eV_per_atom_in_ranges_from_the_fermi_level": {"−1.5 to 0 eV": 0.91, "−0.3 to 0 eV": 0.71, "0 to 0.3 eV": 0.53, "0 to 1.5 eV": 0.53}, "shares_at_the_fermi_level_percent": {"Ru 4d": 45, "Pd 4d": 39, "Ta 5d": 10, "the rest": 7}, "states_at_the_fermi_level_per_eV_per_atom_of_its_element": {"Ta 5d": 0.3, "Ru 4d": 1.39, "Pd 4d": 0.6}}, "structure": {"cell": {"a": 3.828, "c": 4.065}, "sites": [["Ta", "1a", 0, 0, 0], ["Ru", "1c", 0.5, 0.5, 0], ["Pd", "2e", 0, 0.5, 0.5]], "relaxed_in": "r²SCAN", "starting_structure": "a calculated one, made by putting other elements into a structure from the Materials Project or the Crystallography Open Database and relaxing it with the learned potential PET-OMat"}, "ground_state": {"method": "r²SCAN", "program": "our DFT code", "energy_above_hull_meV_per_atom": 57, "magnetic_order": "none"}, "notes_on_the_results": {"notes": ["Within 1.5 eV of the Fermi level the density of states, per eV and atom and averaged over about 0.1 eV, is highest (1.13) at −1.30 eV. Within 1.5 eV of the Fermi level it is lowest (0.14) at +0.70 eV."]}, "run_times": {"this_property": ["Our DFT code, r²SCAN single point with density of states (4 atoms, 9×9×9 k-mesh, 4,624-point k-mesh for the density of states): 21 s on 4 vCPUs (Intel Xeon)."]}}